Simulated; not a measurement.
{"material": "amorphous Hf₀.₅Ti₀.₅O₁.₇₁N₀.₁₉ on Ga₂AsSb", "family": "amorphous insulators on silicon, germanium and other cubic channels", "design": {"channel": "Ga2AsSb", "host": "Ti", "guest": "Hf", "share": 0.5, "nitrogen": 0.1}, "what": "one cell of amorphous Hf₀.₅Ti₀.₅O₁.₇₁N₀.₁₉", "formula": "Hf17Ti17N6O59", "method": "Quenched from the melt with the learned potential PET-MAD, which also gave the vibrations, and relaxed with its cell in r²SCAN (our DFT code). The gap with vibrations is from one snapshot, so its difference from the gap at rest is noisy. A gap is at Γ. It passes over one filled level for every 20 anions, and up to as many empty ones that are spread over fewer than ten atoms. The optical permittivity is from r²SCAN in VASP.", "check_against_measurements": {"summary": "This method failed its check, against internal photoemission from one group on 12 channels and photoemission from seven groups on silicon. Between channels, a change in the insulator's conduction edge over the channel's valence edge was 0.68 eV off (root mean square), where 0.5 was allowed and predicting no change gives 0.70. A change of insulator was 0.69 eV off for electrons, against 0.64, and 0.87 for holes, against 0.92. Without silica, both were about twice as far off as predicting no change. Against internal photoemission, the conduction edges of insulators other than silica lay 0.5 eV too low on silicon, on average, and 0.5 eV too high on germanium. Barriers for holes were 0.7 eV too high on average, and Al₂O₃'s and HfO₂'s on silicon 0.9 to 2.3 eV too high. Nine of the alloy channels weren't compared, SiGe among them. The channel's gap, which the barrier for electrons subtracts, is unchecked, as are the density, the permittivity and the bonds.", "properties": {}}, "caveats": ["By our own rule, a cell is partly crystallised if its cations' strongest Bragg peak is over half a perfect crystal's. Glassy ones have 0.15 to 0.4 of it, and some lie between.", "The hybrid's gaps of these glasses can miss those of real films by about 2 eV either way. Silica's is 9.9 eV against a measured 8.9 (Afanas'ev and Stesmans, 2000)."], "quench_ps": 13.8, "partly_crystallised": false, "density_g_cm3": 6.594, "optical_permittivity_zz": 5.018, "gap_ev": {"r2scan": 2.902, "hse06": 3.957, "dielectric_dependent_pbe0": 4.274, "dielectric_dependent_pbe0_with_vibrations": 4.303}, "cations": {"Hf": {"anions_around": 6.471, "median_bond_angstrom": 2.111}, "Ti": {"anions_around": 5.529, "median_bond_angstrom": 1.95}}, "largest_force_left_ev_angstrom": 0.045, "structure_from_learned_potential": {"lattice_angstrom": [[10.703, 0.0, 0.0], [0.0, 10.703, 0.0], [0.0, 0.0, 10.703]], "sites_fractional": [["O", 0.2632, 0.2102, 0.1851], ["Ti", 0.8475, 0.8178, 0.1294], ["N", 0.1931, 0.9416, 0.233], ["O", 0.804, 0.6702, 0.196], ["Ti", 0.4901, 0.4432, 0.6242], ["Ti", 0.0125, 0.2306, 0.7493], ["N", 0.8768, 0.9048, 0.2767], ["Ti", 0.7387, 0.5051, 0.9209], ["O", 0.8366, 0.601, 0.6774], ["O", 0.7491, 0.8601, 0.7871], ["Hf", 0.3538, 0.3055, 0.335], ["O", 0.3019, 0.4348, 0.7043], ["O", 0.4178, 0.5909, 0.9275], ["O", 0.4623, 0.9594, 0.6323], ["O", 0.1671, 0.4683, 0.1379], ["Hf", 0.6176, 0.069, 0.2324], ["Hf", 0.299, 0.5967, 0.0789], ["Ti", 0.6486, 0.2961, 0.4351], ["O", 0.021, 0.6916, 0.3657], ["Hf", 0.3995, 0.967, 0.8068], ["O", 0.7942, 0.7361, 0.4598], ["O", 0.6593, 0.9387, 0.3559], ["O", 0.5182, 0.2059, 0.314], ["Hf", 0.8416, 0.5896, 0.3563], ["N", 0.2767, 0.026, 0.9588], ["O", 0.6275, 0.6044, 0.3497], ["O", 0.6, 0.773, 0.5713], ["O", 0.4718, 0.685, 0.1408], ["O", 0.1651, 0.5785, 0.9135], ["Ti", 0.1351, 0.4453, 0.5956], ["O", 0.0074, 0.4901, 0.4875], ["O", 0.2818, 0.0979, 0.7157], ["Hf", 0.8667, 0.3166, 0.2449], ["N", 0.0154, 0.1074, 0.8801], ["N", 0.7979, 0.4043, 0.4368], ["O", 0.2669, 0.7829, 0.0465], ["O", 0.1333, 0.3166, 0.8814], ["O", 0.0549, 0.8231, 0.867], ["O", 0.0259, 0.2468, 0.3079], ["Ti", 0.8453, 0.4334, 0.6078], ["Ti", 0.0469, 0.8533, 0.3017], ["Hf", 0.6604, 0.2165, 0.7488], ["Hf", 0.1205, 0.9217, 0.021], ["O", 0.5532, 0.0775, 0.8517], ["O", 0.8103, 0.9519, 0.567], ["O", 0.0275, 0.0727, 0.123], ["Ti", 0.3581, 0.1273, 0.0613], ["O", 0.7694, 0.1619, 0.3332], ["Hf", 0.9265, 0.9541, 0.781], ["Ti", 0.8991, 0.1248, 0.0056], ["O", 0.48, 0.2935, 0.7218], ["O", 0.0235, 0.7908, 0.1315], ["O", 0.8752, 0.9327, 0.9827], ["O", 0.6449, 0.5436, 0.0587], ["O", 0.6741, 0.3814, 0.2378], ["O", 0.654, 0.63, 0.8481], ["O", 0.2326, 0.8921, 0.5192], ["Ti", 0.6772, 0.9594, 0.925], ["Hf", 0.3937, 0.8085, 0.5681], ["O", 0.0312, 0.0173, 0.4085], ["O", 0.6801, 0.8229, 0.0527], ["O", 0.7813, 0.0897, 0.8365], ["Hf", 0.0062, 0.6501, 0.7778], ["O", 0.4102, 0.4482, 0.2077], ["O", 0.8496, 0.2731, 0.6869], ["O", 0.5207, 0.8499, 0.8995], ["O", 0.7074, 0.082, 0.071], ["Hf", 0.302, 0.2658, 0.7985], ["Ti", 0.5706, 0.5137, 0.2116], ["O", 0.4567, 0.9987, 0.1581], ["O", 0.25, 0.1611, 0.4129], ["O", 0.6941, 0.3555, 0.8707], ["O", 0.251, 0.6664, 0.2599], ["O", 0.9544, 0.4846, 0.236], ["Ti", 0.6229, 0.773, 0.4071], ["O", 0.2343, 0.4313, 0.4288], ["Hf", 0.0417, 0.4264, 0.0018], ["O", 0.952, 0.7967, 0.6663], ["Ti", 0.8434, 0.0094, 0.4148], ["O", 0.4841, 0.381, 0.4639], ["O", 0.9135, 0.5522, 0.929], ["O", 0.3896, 0.2601, 0.9625], ["O", 0.0135, 0.0737, 0.6527], ["O", 0.4302, 0.6117, 0.6281], ["Ti", 0.5647, 0.7028, 0.9798], ["Hf", 0.3049, 0.6169, 0.7794], ["Ti", 0.1281, 0.1186, 0.2658], ["Hf", 0.1759, 0.0625, 0.555], ["O", 0.1446, 0.2684, 0.6315], ["Hf", 0.1235, 0.5382, 0.3168], ["O", 0.0044, 0.4369, 0.7183], ["O", 0.319, 0.8, 0.7513], ["O", 0.6583, 0.4295, 0.6316], ["O", 0.653, 0.1883, 0.5577], ["O", 0.4471, 0.8026, 0.3795], ["Hf", 0.3504, 0.8374, 0.2151], ["O", 0.15, 0.6169, 0.6598], ["Ti", 0.7779, 0.7746, 0.634], ["N", 0.9049, 0.2985, 0.0549]]}, "structure_after_r2scan": {"lattice_angstrom": [[10.812, -0.012, -0.081], [-0.012, 10.533, 0.091], [-0.081, 0.091, 10.783]], "sites_fractional": [["O", 0.2618, 0.2141, 0.1855], ["Ti", 0.8485, 0.8175, 0.1286], ["N", 0.1963, 0.9427, 0.2348], ["O", 0.8063, 0.6676, 0.1981], ["Ti", 0.4892, 0.4428, 0.6271], ["Ti", 0.0121, 0.2307, 0.747], ["N", 0.8792, 0.9085, 0.2721], ["Ti", 0.7417, 0.5018, 0.9255], ["O", 0.8351, 0.6011, 0.6722], ["O", 0.7464, 0.862, 0.7845], ["Hf", 0.3536, 0.3053, 0.3379], ["O", 0.299, 0.4333, 0.704], ["O", 0.4157, 0.5909, 0.9298], ["O", 0.4687, 0.9601, 0.6387], ["O", 0.1642, 0.4694, 0.1379], ["Hf", 0.6182, 0.0755, 0.2321], ["Hf", 0.2988, 0.5966, 0.0794], ["Ti", 0.6434, 0.3019, 0.4425], ["O", 0.0241, 0.6943, 0.3668], ["Hf", 0.4001, 0.9666, 0.8072], ["O", 0.7927, 0.7403, 0.4573], ["O", 0.6569, 0.9322, 0.3422], ["O", 0.5148, 0.2056, 0.3208], ["Hf", 0.8467, 0.5916, 0.3609], ["N", 0.275, 0.0346, 0.9553], ["O", 0.629, 0.6012, 0.3486], ["O", 0.6017, 0.7719, 0.5692], ["O", 0.4736, 0.685, 0.1407], ["O", 0.1658, 0.5789, 0.9136], ["Ti", 0.1346, 0.4464, 0.5937], ["O", 0.0059, 0.4929, 0.4877], ["O", 0.2845, 0.0984, 0.7118], ["Hf", 0.8643, 0.3168, 0.2471], ["N", 0.0085, 0.1117, 0.8791], ["N", 0.7982, 0.4031, 0.4381], ["O", 0.2674, 0.7868, 0.0478], ["O", 0.1362, 0.3162, 0.8811], ["O", 0.055, 0.8248, 0.8671], ["O", 0.0196, 0.2386, 0.3076], ["Ti", 0.8464, 0.4335, 0.607], ["Ti", 0.0494, 0.8556, 0.2981], ["Hf", 0.6591, 0.2159, 0.7465], ["Hf", 0.1221, 0.9212, 0.0191], ["O", 0.5533, 0.0787, 0.8531], ["O", 0.8061, 0.9553, 0.5621], ["O", 0.0317, 0.0713, 0.119], ["Ti", 0.3557, 0.1325, 0.0619], ["O", 0.7691, 0.1591, 0.3357], ["Hf", 0.9233, 0.9543, 0.7839], ["Ti", 0.8971, 0.1264, 0.008], ["O", 0.4789, 0.294, 0.7254], ["O", 0.0237, 0.7905, 0.1316], ["O", 0.8762, 0.9312, 0.9819], ["O", 0.645, 0.5378, 0.06], ["O", 0.6706, 0.3755, 0.2418], ["O", 0.6561, 0.6265, 0.8504], ["O", 0.2403, 0.8953, 0.5221], ["Ti", 0.6768, 0.9586, 0.923], ["Hf", 0.3997, 0.81, 0.5705], ["O", 0.0331, 0.0113, 0.411], ["O", 0.6844, 0.8162, 0.0473], ["O", 0.7784, 0.0903, 0.8392], ["Hf", 0.0058, 0.6495, 0.7741], ["O", 0.4098, 0.4473, 0.2082], ["O", 0.8492, 0.2705, 0.6863], ["O", 0.5205, 0.8486, 0.902], ["O", 0.7102, 0.0796, 0.0731], ["Hf", 0.3017, 0.2634, 0.8019], ["Ti", 0.5702, 0.512, 0.2114], ["O", 0.4571, 0.003, 0.1572], ["O", 0.2464, 0.1618, 0.4118], ["O", 0.6962, 0.3548, 0.8672], ["O", 0.2524, 0.6664, 0.2573], ["O", 0.9543, 0.4842, 0.2417], ["Ti", 0.6205, 0.7695, 0.4043], ["O", 0.2308, 0.432, 0.4284], ["Hf", 0.0454, 0.4253, 0.9983], ["O", 0.9482, 0.7998, 0.6678], ["Ti", 0.8501, 0.0095, 0.4106], ["O", 0.4778, 0.3822, 0.4682], ["O", 0.9151, 0.5509, 0.9248], ["O", 0.3924, 0.2672, 0.9648], ["O", 0.0155, 0.0697, 0.6555], ["O", 0.4307, 0.612, 0.6332], ["Ti", 0.5658, 0.698, 0.9803], ["Hf", 0.3033, 0.6143, 0.7804], ["Ti", 0.1315, 0.1198, 0.2635], ["Hf", 0.1736, 0.0624, 0.5556], ["O", 0.1416, 0.2687, 0.6287], ["Hf", 0.1236, 0.5401, 0.3147], ["O", 0.0049, 0.4372, 0.7169], ["O", 0.321, 0.7998, 0.7512], ["O", 0.657, 0.4219, 0.6246], ["O", 0.6488, 0.184, 0.5584], ["O", 0.4453, 0.8, 0.3814], ["Hf", 0.3537, 0.8396, 0.2161], ["O", 0.1492, 0.6193, 0.6603], ["Ti", 0.7753, 0.7801, 0.6294], ["N", 0.9054, 0.3008, 0.0576]]}, "run_times": ["r²SCAN and HSE06 on the channel's crystal in our DFT code (8 atoms): 91 s on 16 vCPUs (AMD EPYC).", "melt, quench and vibrations of the glass with PET-MAD, 6 runs (99 atoms): 1,106 to 1,254 s each on 4 vCPUs (Intel Xeon).", "r²SCAN relaxation of the glass in our DFT code, 6 runs (99 atoms): 275 to 883 s each on 16 vCPUs (AMD EPYC, Intel Xeon).", "levels of the glass in our DFT code, once with HSE06 and twice with dielectric-dependent PBE0, 6 runs (99 atoms): 352 to 771 s each on 16 vCPUs (AMD EPYC).", "melt and quench of the insulator on the channel with PET-MAD, 10 runs (239 atoms): 547 to 1,084 s each on 16 vCPUs (AMD EPYC, Intel Xeon).", "r²SCAN relaxation of the stack in our DFT code, 10 runs (239 atoms): 339 to 561 s each on 16 vCPUs (AMD EPYC, Intel Xeon)."]}